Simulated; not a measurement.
{"formula": "Zr2CuZn6", "space_group": "P-3m1", "property": "optical response and colour of a metal", "method": {"name": "r²SCAN", "program": "dft", "known_error": "In our tests on 21 metals, its reflectance near 633 nm missed the measured one by 4 percentage points in the median, but by 19 to 28 in copper, TiN and AuAl₂, and in an earlier test by 38 in VN."}, "notes": ["The spectrum is that of independent particles, without local fields or spin–orbit coupling. The free electrons' damping isn't calculated, but taken as 0.1 eV. The transitions between bands are smeared by 0.1 eV, and their lifetimes, which would smooth peaks and dips, are left out.", "A reflectance is a flat surface's at normal incidence, and the colour is that of its mirror reflection in daylight. They and ε are means over polarisations. The film is free-standing and has that mean ε, and the sunlight is AM1.5G. The sphere is far smaller than the wavelength, and a value for a range is a mean over photon energy.", "The lowest plasmon is taken as the first energy at which ε₁ rises through zero with an ε₂ under 2, or under 5 if that zero is sharp. The strongest peak of energy loss can lie far higher. Over 8 eV ε₁ often grazes zero, so the plasmon can be many eV wide, and another zero could have counted. Its energy hasn't been tested against measurement."], "values": {"unscreened_plasma_energy_of_free_electrons_eV": 4.43, "polarisation_of_plasmon_and_onset": "none, as they are those of the mean ε", "lowest_plasmon_eV": 14.1, "interband_onset_eV": null, "reflectance_percent": {"450 nm": 46, "550 nm": 49, "633 nm": 56, "650 nm": 57}, "permittivity_at_633_nm": {"ε1": -4.7, "ε2": 15}, "interband_ε2": {"0.5 eV": 87, "0.75 eV": 60, "1 eV": 42, "1.25 eV": 32, "1.5 eV": 19, "2 eV": 14, "3 eV": 13, "5 eV": 9.6}, "plasmonic_quality_−ε1/ε2_at_633_nm": 0.32, "colour_CIELAB": {"L*": 76, "a*": 3, "b*": 4, "C*": 6}, "sunlight_absorbed_by_an_opaque_piece_percent": 38, "daylight_through_a_10_nm_film_percent": 31, "width_of_hyperbolic_range_eV": 0.0, "absorption_of_a_small_sphere_in_water_um2_per_um3": {"400 to 700 nm": 19, "700 to 1350 nm": 5.1}, "mean_interband_ε2_from_800_to_2500_nm": 45}, "structure": {"cell": {"a": 5.42, "c": 5.534}, "sites": [["Zr", "2d", "1/3", "2/3", 0.1349], ["Cu", "1a", 0, 0, 0], ["Zn", "6i", 0.1758, 0.8242, 0.6746]], "relaxed_in": "r²SCAN", "starting_structure": "a calculated one from the Alexandria database"}, "ground_state": {"method": "r²SCAN", "program": "dft", "energy_above_hull_meV_per_atom": 56, "magnetic_order": "none"}, "notes_on_the_results": {"notes": ["The free electrons' plasma energy is 4.43 eV (4.4 across c and 4.5 along c). The mean ε₁ first rises through zero at 2.79 eV, but with an ε₂ of 13 that is too damped to count as a plasmon. The lowest zero that is sharp, or has little loss, is the plasmon at 14.10 eV.", "The mean ε₂ of the transitions between bands is already over 1 at 0.3 eV, the lowest energy that is looked at, so no onset is given. A clear window, in which it stays under 1 just above the plasmon, is looked for only where the plasmon lies under 5 eV.", "The absorption of a small sphere of it in water has no strong, clear peak between 0.5 and 5 eV, but rises to 54 μm² per μm³ by 5 eV. The sphere's plasmon needs ε₁ near −3.5 and a small ε₂.", "From 2.59 eV to 3.97 eV, ε₁ is negative for one polarisation and positive for another. But to count as hyperbolic it has to be larger in size than ε₂ in both, and no such range is 0.05 eV wide. Within that stretch it comes nearest at 2.84 eV, where ε is −1.5 + 13i across c and 3.3 + 11i along c."]}, "run_times": {"this_property": ["r²SCAN single point with independent-particle optics (9 atoms, 486 k-points, 113 bands, k·p interpolation between the k-points): 63 s on 4 vCPUs (AMD EPYC)."]}}